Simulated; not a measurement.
{"series": "Ag adatoms on metals' close-packed faces", "what_changes": "the substrate's metal", "about": "These values are gathered from the members' own records, and the series may have further members that aren't given here. A pair of members is compared in the methods that have both. The methods disagree on it if two put it in opposite orders, each by more than any stated margin, and it's otherwise too close to tell if one is within that margin. Signs are counted likewise. A percentage is null where the mean size is within the margin. Agreement between methods doesn't show that they're right.", "quantities": [{"quantity": "barrier for hopping, in the easiest direction, in eV", "methods_and_checks": ["Plane-wave PAW in the DFT code. Sites and paths were searched on a learned potential that was corrected to each member's first method, and were converged in every semilocal one, while any hybrid's values are single points. A barrier for hopping is the highest saddle on the lowest route that was found from the adatom's lowest site to a copy of it, less that site's energy. On flat faces, mostly of metals, r²SCAN+rVV10's barriers have a median error of 26% against 87 measurements, which misses our mark of 20%."], "members": [{"member": "Mg(0001)", "r²SCAN+rVV10": 0.025, "PBEsol": 0.015, "RPBE": 0.035}, {"member": "Al(111)", "r²SCAN+rVV10": 0.076, "PBEsol": 0.067, "RPBE": 0.075}, {"member": "Ti(0001)", "note": "Its own record lists a doubt.", "PBEsol": 0.044, "r²SCAN+rVV10": 0.04, "RPBE": 0.033}, {"member": "Co(0001)", "RPBE": 0.035, "r²SCAN+rVV10": 0.04}, {"member": "fcc Co(111)", "RPBE": 0.036, "r²SCAN+rVV10": 0.04}, {"member": "Ni(111)", "RPBE": 0.043, "r²SCAN+rVV10": 0.057}, {"member": "Cu(111)", "r²SCAN+rVV10": 0.043, "PBEsol": 0.044, "RPBE": 0.037}, {"member": "Zn(0001)", "r²SCAN+rVV10": 0.048, "PBEsol": 0.055, "RPBE": 0.068}, {"member": "Zr(0001)", "note": "Its own record lists a doubt.", "PBEsol": 0.051, "r²SCAN+rVV10": 0.065, "RPBE": 0.062}, {"member": "Ru(0001)", "note": "Its own record lists a doubt.", "r²SCAN+rVV10": 0.07, "PBEsol": 0.075, "RPBE": 0.055}, {"member": "Rh(111)", "note": "Its own record lists a doubt.", "PBEsol": 0.092, "r²SCAN+rVV10": 0.086, "RPBE": 0.068}, {"member": "Pd(111)", "note": "Its own record lists a doubt.", "PBEsol": 0.093, "r²SCAN+rVV10": 0.087, "RPBE": 0.072}, {"member": "Ag(111)", "r²SCAN+rVV10": 0.061, "PBEsol": 0.068, "RPBE": 0.053}, {"member": "Hf(0001)", "note": "Its own record lists a doubt.", "PBEsol": 0.11, "r²SCAN+rVV10": 0.111, "RPBE": 0.105}, {"member": "Re(0001)", "r²SCAN+rVV10": 0.115, "PBEsol": 0.124, "RPBE": 0.09}, {"member": "Os(0001)", "r²SCAN+rVV10": 0.087, "PBEsol": 0.093, "RPBE": 0.071}, {"member": "Ir(111)", "r²SCAN+rVV10": 0.112, "PBEsol": 0.117, "RPBE": 0.087}, {"member": "Pt(111)", "note": "Its own record lists a doubt.", "r²SCAN+rVV10": 0.126, "PBEsol": 0.132, "RPBE": 0.1}, {"member": "Au(111)", "r²SCAN+rVV10": 0.087, "PBEsol": 0.1, "RPBE": 0.074}], "agreement": {"margin": 0.02, "RPBE against r²SCAN+rVV10": {"on_each_member's_sign": {"agree": 19, "disagree": 0}, "on_each_pair's_order": {"agree": 87, "disagree": 0, "too_close_to_tell": 84}, "mean_difference": -0.00932, "mean_absolute_difference_as_percent_of_the_mean_size": 17.2, "mean_absolute_difference_in_changes_between_members_as_percent_of_their_mean_size": 37.1}, "PBEsol against r²SCAN+rVV10": {"on_each_member's_sign": {"agree": 15, "disagree": 0, "too_close_to_tell": 1}, "on_each_pair's_order": {"agree": 77, "disagree": 0, "too_close_to_tell": 43}, "mean_difference": 0.00256, "mean_absolute_difference_as_percent_of_the_mean_size": 8.8, "mean_absolute_difference_in_changes_between_members_as_percent_of_their_mean_size": 22.8}}}, {"quantity": "adsorption energy, in eV", "methods_and_checks": ["Plane-wave PAW in the DFT code. Sites and paths were searched on a learned potential that was corrected to each member's first method, and were converged in every semilocal one, while any hybrid's values are single points. An adsorption energy is from the clean slab and the free atom, and is negative where the atom binds. Against 26 measured adsorption energies of metal atoms, nearly all on metals, r²SCAN+rVV10's median error is 26% (0.53 eV; always guessing the measured median gives 15%), and it binds too strongly in 21. That misses our mark of 10%."], "members": [{"member": "Mg(0001)", "r²SCAN+rVV10": -2.388, "PBEsol": -2.446, "RPBE": -1.82}, {"member": "Al(111)", "r²SCAN+rVV10": -2.394, "PBEsol": -2.504, "RPBE": -1.758}, {"member": "Ti(0001)", "note": "Its own record lists a doubt.", "PBEsol": -3.282, "r²SCAN+rVV10": -3.019, "RPBE": -2.405}, {"member": "Co(0001)", "RPBE": -1.951, "r²SCAN+rVV10": -2.831}, {"member": "fcc Co(111)", "RPBE": -1.985, "r²SCAN+rVV10": -2.886}, {"member": "Ni(111)", "RPBE": -1.971, "r²SCAN+rVV10": -2.819}, {"member": "Cu(111)", "r²SCAN+rVV10": -2.726, "PBEsol": -2.623, "RPBE": -1.846}, {"member": "Zn(0001)", "r²SCAN+rVV10": -1.738, "PBEsol": -1.796, "RPBE": -1.166}, {"member": "Zr(0001)", "note": "Its own record lists a doubt.", "PBEsol": -3.251, "r²SCAN+rVV10": -3.159, "RPBE": -2.479}, {"member": "Ru(0001)", "note": "Its own record lists a doubt.", "r²SCAN+rVV10": -3.012, "PBEsol": -2.955, "RPBE": -2.142}, {"member": "Rh(111)", "note": "Its own record lists a doubt.", "PBEsol": -2.789, "r²SCAN+rVV10": -2.864, "RPBE": -1.967}, {"member": "Pd(111)", "note": "Its own record lists a doubt.", "PBEsol": -2.724, "r²SCAN+rVV10": -2.821, "RPBE": -1.909}, {"member": "Ag(111)", "r²SCAN+rVV10": -2.398, "PBEsol": -2.339, "RPBE": -1.54}, {"member": "Hf(0001)", "note": "Its own record lists a doubt.", "PBEsol": -3.363, "r²SCAN+rVV10": -3.354, "RPBE": -2.584}, {"member": "Re(0001)", "r²SCAN+rVV10": -3.061, "PBEsol": -2.982, "RPBE": -2.191}, {"member": "Os(0001)", "r²SCAN+rVV10": -3.127, "PBEsol": -3.064, "RPBE": -2.25}, {"member": "Ir(111)", "r²SCAN+rVV10": -2.961, "PBEsol": -2.863, "RPBE": -2.042}, {"member": "Pt(111)", "note": "Its own record lists a doubt.", "r²SCAN+rVV10": -3.063, "PBEsol": -2.894, "RPBE": -2.111}, {"member": "Au(111)", "r²SCAN+rVV10": -2.534, "PBEsol": -2.466, "RPBE": -1.633}], "agreement": {"margin": 0.02, "all methods": {"on_each_member's_sign": {"agree": 19, "disagree": 0}, "on_each_pair's_order": {"agree": 152, "disagree": 8, "too_close_to_tell": 11}}, "RPBE against r²SCAN+rVV10": {"on_each_member's_sign": {"agree": 19, "disagree": 0}, "on_each_pair's_order": {"agree": 153, "disagree": 6, "too_close_to_tell": 12}, "mean_difference": 0.811, "mean_absolute_difference_as_percent_of_the_mean_size": 29.0, "mean_absolute_difference_in_changes_between_members_as_percent_of_their_mean_size": 33.8}, "PBEsol against r²SCAN+rVV10": {"on_each_member's_sign": {"agree": 16, "disagree": 0}, "on_each_pair's_order": {"agree": 108, "disagree": 6, "too_close_to_tell": 6}, "mean_difference": 0.0174, "mean_absolute_difference_as_percent_of_the_mean_size": 3.3, "mean_absolute_difference_in_changes_between_members_as_percent_of_their_mean_size": 26.1}}}]}